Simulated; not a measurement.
{"formula": "Ba3Pd8Ag", "space_group": "R3m", "property": "relaxed structure and formation energy", "method": {"name": "r²SCAN", "program": "dft", "known_error": "On alloys and other crystals with few anions or none in our tests, it missed measured formation enthalpies by 0.05 eV per atom and volumes by 1.5% on average. Its competing phases and elements may have used any of our builds. Put on one zero, their energies agreed within 0.13 meV per atom in nine of ten, but about one magnetic run in fifty ended in another state."}, "notes": ["A learned potential took the relaxation's first steps, and DFT finished it. No distortion of lower symmetry was looked for, except any that an order of spins or orbitals brings, so the crystal may be unstable against one.", "The hull is built from a list of measured and predicted phases of these elements, in the same method. Most of those were relaxed by a learned potential and then loosely by DFT, which in a few left the potential's cell as it was.", "In our tests the cohesive energies of 22 transition metals missed by 0.4 eV per atom on average, and a compound carries its elements' errors in proportion.", "The states at the Fermi level are averaged over about 0.1 eV.", "A label such as Ba1 counts that element's sites, in the structure's order.", "The formation energy is relative to bcc Ba, fcc Pd (ferromagnetic in r²SCAN, unlike the real metal; the moments lower that metal by about 10 meV per Pd atom) and fcc Ag.", "Our list of phases has no other structure of this formula, so none was compared."], "structure": {"cell": {"a": 5.603, "c": 27.18}, "sites": [["Ba", "3a", 0, 0, 0], ["Ba", "3a", 0, 0, 0.1285], ["Ba", "3a", 0, 0, 0.5139], ["Pd", "3a", 0, 0, 0.3165], ["Pd", "3a", 0, 0, 0.8169], ["Pd", "9b", 0.1669, 0.8331, 0.3984], ["Pd", "9b", 0.1665, 0.8335, 0.9021], ["Ag", "3a", 0, 0, 0.6404]], "relaxed_in": "r²SCAN", "before_relaxation": {"source": "a calculated one from the Alexandria database", "space_group": "R3m", "cell": {"a": 5.66, "c": 27.581}, "sites": [["Ba", "3a", 0, 0, 0], ["Ba", "3a", 0, 0, 0.1283], ["Ba", "3a", 0, 0, 0.5131], ["Pd", "3a", 0, 0, 0.3163], ["Pd", "3a", 0, 0, 0.8169], ["Pd", "9b", 0.1671, 0.8329, 0.3982], ["Pd", "9b", 0.1665, 0.8335, 0.9019], ["Ag", "3a", 0, 0, 0.6385]]}}, "values": {"formation_energy_eV_per_atom": -0.468, "energy_above_hull_meV_per_atom": 51, "cohesive_energy_eV_per_atom": 3.95, "band_gap_eV": 0.0, "states_at_fermi_level_per_eV_per_atom": 0.5, "unenhanced_sommerfeld_coefficient_mJ_per_K2_per_mol_of_atoms": 1.18, "density_g_per_cm3": 9.25, "volume_Å3_per_atom": 20.52, "magnetic_order": "none", "dimensions_of_bonding": 3, "is_polar": true, "nearest_neighbours_Å": {"Pd–Pd": 2.73, "Pd–Ag": 2.96, "Ba–Pd": 3.11}, "neighbours": {"Ba1": "12 Pd (3 at 3.11, 3 at 3.27 and 6 at 3.31 Å), 3 Ag at 3.31 Å and 1 Ba at 3.49 Å", "Ba2": "12 Pd (9 at 3.29 and 3 at 3.33 Å) and 4 Ba (1 at 3.49 and 3 at 3.53 Å)", "Ba3": "12 Pd (6 at 3.17, 3 at 3.34 and 3 at 3.53 Å), 1 Ag at 3.44 Å and 3 Ba at 3.53 Å", "Pd1": "6 Pd (3 at 2.73 and 3 at 2.75 Å), 3 Ag at 3.24 Å and 3 Ba at 3.27 Å [distorted icosahedron]", "Pd2": "6 Pd at 2.82 Å and 6 Ba (3 at 3.29 and 3 at 3.34 Å) [icosahedron]", "Pd3": "6 Pd at 2.75 to 2.82 Å, 1 Ag at 2.96 Å and 5 Ba (2 at 3.29, 2 at 3.31 and 1 at 3.53 Å) [icosahedron]", "Pd4": "6 Pd (1 at 2.73, 4 at 2.80 and 1 at 2.82 Å), 4 Ba (1 at 3.11, 2 at 3.17 and 1 at 3.33 Å) and 2 Ag at 3.41 Å [icosahedron]", "Ag": "12 Pd (3 at 2.96, 3 at 3.24 and 6 at 3.41 Å) and 4 Ba (3 at 3.31 and 1 at 3.44 Å)"}, "lowest_mixture_of_other_formulas": [{"formula": "BaPd3", "space_group": "R-3m", "share_of_atoms": 0.5, "formation_energy_eV_per_atom": -0.511, "structure_is_from": "OQMD"}, {"formula": "Ba3Pd7Ag2", "space_group": "R-3m", "share_of_atoms": 0.5, "formation_energy_eV_per_atom": -0.526, "structure_is_from": "Alexandria"}], "energy_above_that_mixture_meV_per_atom": 51}, "notes_on_the_results": {"notes": ["No lower state came from starting with parallel spins."]}, "run_times": {"relaxation_and_ground_state": ["The learned potential PET-MAD, first guess at the structure, which DFT may not use (12 atoms): 14 s on 4 vCPUs (AMD EPYC).", "r²SCAN single point, 5 runs (12 atoms): from 15 s (32 k-points, spin-polarised) to 66 s (392 k-points) on 4 vCPUs (Intel Xeon), summing to 3.7 min.", "r²SCAN relaxation (12 atoms, 196 k-points, 5 steps): 27 s on 16 vCPUs (Intel Xeon).", "r²SCAN single point with band energies (12 atoms, 196 k-points, bands at 98 k-points): 45 s on 16 vCPUs (Intel Xeon).", "Together these used 35 vCPU-minutes."]}}